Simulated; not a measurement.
{"series": "Loss of tBu from In(tBu)Z2 as a radical, in the gas", "what_changes": "the ligand Z, which stays", "about": "These values are gathered from the members' own records, and the series may have further members that aren't given here. A pair of members is compared in the methods that have both. The methods disagree on it if two put it in opposite orders, each by more than any stated margin, and it's otherwise too close to tell if one is within that margin. Signs are counted likewise. A percentage is null where the mean size is within the margin. Agreement between methods doesn't show that they're right.", "quantities": [{"quantity": "the reaction's enthalpy at 298 K, in kJ/mol", "methods_and_checks": ["Single points, in Gaussian bases, on PBE0-D3(BJ) structures, with shared vibrational and spin–orbit terms. CCSD(T) is in a triple-zeta basis, with MP2's correction to quadruple zeta. A member may never have been made. The check that follows covers only the members that are marked as within it. On 36 measured main-group bond enthalpies (nearly all to H, halogens or alkyls, and none of them to Ga or In), ωB97M-V is off by a mean of 10 kJ/mol (3.1%), and passes the marks that were set beforehand."], "members": [{"member": "InH2(tBu) (Z = H)", "ωB97M-V": 217.6, "PBE0-D3(BJ)": 200.2, "r²SCAN-D4": 185.1, "ωB97M(2)": 224.3, "CCSD(T)": 224.8}, {"member": "InMe2(tBu) (Z = Me)", "ωB97M-V": 216.1, "PBE0-D3(BJ)": 197.2, "r²SCAN-D4": 181.3, "ωB97M(2)": 222.1, "CCSD(T)": 222.9}, {"member": "In(tBu)3 (Z = tBu, tert-butyl)", "ωB97M-V": 207.5, "PBE0-D3(BJ)": 185.3, "r²SCAN-D4": 165.5, "ωB97M(2)": 212.4, "CCSD(T)": 211.3}, {"member": "In(tBu)Cl2 (Z = Cl)", "ωB97M-V": 219.7, "PBE0-D3(BJ)": 202.5, "r²SCAN-D4": 188.8, "ωB97M(2)": 227.5, "CCSD(T)": 228.0}], "agreement": {"margin": 4.0, "all methods": {"on_each_member's_sign": {"agree": 4, "disagree": 0}, "on_each_pair's_order": {"agree": 3, "disagree": 0, "too_close_to_tell": 3}}, "PBE0-D3(BJ) against ωB97M-V": {"on_each_member's_sign": {"agree": 4, "disagree": 0}, "on_each_pair's_order": {"agree": 3, "disagree": 0, "too_close_to_tell": 3}, "mean_difference": -18.9, "mean_absolute_difference_as_percent_of_the_mean_size": 8.8, "mean_absolute_difference_in_changes_between_members_as_percent_of_their_mean_size": 43.3}, "r²SCAN-D4 against ωB97M-V": {"on_each_member's_sign": {"agree": 4, "disagree": 0}, "on_each_pair's_order": {"agree": 3, "disagree": 0, "too_close_to_tell": 3}, "mean_difference": -35.0, "mean_absolute_difference_as_percent_of_the_mean_size": 16.3, "mean_absolute_difference_in_changes_between_members_as_percent_of_their_mean_size": 93.4}, "ωB97M(2) against ωB97M-V": {"on_each_member's_sign": {"agree": 4, "disagree": 0}, "on_each_pair's_order": {"agree": 3, "disagree": 0, "too_close_to_tell": 3}, "mean_difference": 6.35, "mean_absolute_difference_as_percent_of_the_mean_size": 3.0, "mean_absolute_difference_in_changes_between_members_as_percent_of_their_mean_size": 24.7}, "CCSD(T) against ωB97M-V": {"on_each_member's_sign": {"agree": 4, "disagree": 0}, "on_each_pair's_order": {"agree": 3, "disagree": 0, "too_close_to_tell": 3}, "mean_difference": 6.53, "mean_absolute_difference_as_percent_of_the_mean_size": 3.0, "mean_absolute_difference_in_changes_between_members_as_percent_of_their_mean_size": 36.5}}}, {"quantity": "the length of the bond that breaks, in Å", "methods_and_checks": ["Relaxed in PBE0-D3(BJ), in the DFT code. On 33 measured gas-phase bond lengths, PBE0-D3(BJ) is off by a mean of 0.009 Å (0.5%), and passes the marks that were set beforehand."], "members": [{"member": "InH2(tBu) (Z = H)", "PBE0-D3(BJ)": 2.194}, {"member": "InMe2(tBu) (Z = Me)", "PBE0-D3(BJ)": 2.205}, {"member": "In(tBu)3 (Z = tBu, tert-butyl)", "PBE0-D3(BJ)": 2.217}, {"member": "In(tBu)Cl2 (Z = Cl)", "PBE0-D3(BJ)": 2.181}]}]}